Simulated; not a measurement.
{"series": "Core levels after adsorption of the disubstituted silanes, SiH2X2, on bare MgO(100)", "what_changes": "the group X", "about": "These values are gathered from the members' own records, and the series may have further members that aren't given here. A pair of members is compared in the methods that have both. The methods disagree on it if two put it in opposite orders, each by more than any stated margin, and it's otherwise too close to tell if one is within that margin. Signs are counted likewise. A percentage is null where the mean size is within the margin. Agreement between methods doesn't show that they're right.", "quantities": [{"quantity": "Si 2p3/2 binding energy from the clean face's vacuum level, in eV", "methods_and_checks": ["Plane-wave PAW DFT in VASP 6.6.1, as the difference of total energies with and without a core hole, corrected on a surface for the hole's periodic images. Each functional takes the same structure, which r²SCAN+rVV10 in our DFT code relaxed, mostly from a learned potential's proposal. Each element's binding energies are tied to one measured line, so the functionals' agreement on their size shows little, and it's their changes between members that test them. The runs have a frozen core, and on our test molecules r²SCAN's 2p shifts of Al, Si, P and S were on average 6 to 7% larger than all-electron PySCF's, by up to 0.6 eV, and some metals' were off by as large a share or more. A small shift whose initial- and final-state parts nearly cancel can be off by a larger one. A member with unlike atoms of an element gives the sort that its note names. Unless the quantity names an element, that atom can be of another element from one member to the next, as the one that binds comes first. Outside metals each face has its own zero, its vacuum level, so a change of binding energy between faces includes that of their potentials, and spectra wouldn't show it as it stands. Members can differ in their site and coverage, and their own records have the known errors."], "members": [{"member": "SiH2Cl2", "note": "2p3/2 of Si in SiH2Cl2, bonded to 2 H and 2 Cl, and to O of the surface; its sort is unchecked against measurements", "r²SCAN": 106.31, "HSE06": 106.34, "PBEsol": 106.18}, {"member": "SiH2I2", "note": "2p3/2 of Si in SiH2I2, bonded to 2 H and 2 I, and to O of the surface; its sort is unchecked against measurements", "r²SCAN": 106.05, "HSE06": 106.13, "PBEsol": 105.95}, {"member": "SiH2(NEt2)2", "note": "2p3/2 of Si in SiH2(NEt2)2, bonded to 2 H and 2 N, and to O of the surface; its sort is unchecked against measurements", "r²SCAN": 105.31, "HSE06": 105.34, "PBEsol": 105.21}, {"member": "SiH2(NHtBu)2", "note": "2p3/2 of Si in SiH2(NHtBu)2, bonded to 2 H and 2 N, and to O of the surface; its sort is unchecked against measurements", "r²SCAN": 105.5, "HSE06": 105.52, "PBEsol": 105.41}], "agreement": {"margin": 0.1, "all methods": {"on_each_member's_sign": {"agree": 4, "disagree": 0}, "on_each_pair's_order": {"agree": 6, "disagree": 0}}, "HSE06 against r²SCAN": {"on_each_member's_sign": {"agree": 4, "disagree": 0}, "on_each_pair's_order": {"agree": 6, "disagree": 0}, "mean_difference": 0.04, "mean_absolute_difference_as_percent_of_the_mean_size": 0.0, "mean_absolute_difference_in_changes_between_members_as_percent_of_their_mean_size": 5.1}, "PBEsol against r²SCAN": {"on_each_member's_sign": {"agree": 4, "disagree": 0}, "on_each_pair's_order": {"agree": 6, "disagree": 0}, "mean_difference": -0.105, "mean_absolute_difference_as_percent_of_the_mean_size": 0.1, "mean_absolute_difference_in_changes_between_members_as_percent_of_their_mean_size": 3.4}}}, {"quantity": "shift of the named atom's line from the free molecule's, in eV", "methods_and_checks": ["Plane-wave PAW DFT in VASP 6.6.1, as the difference of total energies with and without a core hole, corrected on a surface for the hole's periodic images. Each functional takes the same structure, which r²SCAN+rVV10 in our DFT code relaxed, mostly from a learned potential's proposal. Each element's binding energies are tied to one measured line, so the functionals' agreement on their size shows little, and it's their changes between members that test them. The runs have a frozen core, and on our test molecules r²SCAN's 2p shifts of Al, Si, P and S were on average 6 to 7% larger than all-electron PySCF's, by up to 0.6 eV, and some metals' were off by as large a share or more. A small shift whose initial- and final-state parts nearly cancel can be off by a larger one. A member with unlike atoms of an element gives the sort that its note names. Unless the quantity names an element, that atom can be of another element from one member to the next, as the one that binds comes first. Outside metals each face has its own zero, its vacuum level, so a change of binding energy between faces includes that of their potentials, and spectra wouldn't show it as it stands. Members can differ in their site and coverage, and their own records have the known errors."], "members": [{"member": "SiH2Cl2", "note": "2p3/2 of Si in SiH2Cl2, bonded to 2 H and 2 Cl, and to O of the surface; counted from free SiH2Cl2's Si bonded to 2 H and 2 Cl; its sort is unchecked against measurements", "r²SCAN": -2.54, "HSE06": -2.55, "PBEsol": -2.56}, {"member": "SiH2I2", "note": "2p3/2 of Si in SiH2I2, bonded to 2 H and 2 I, and to O of the surface; counted from free SiH2I2's Si bonded to 2 H and 2 I; its sort is unchecked against measurements", "r²SCAN": -1.97, "HSE06": -1.95, "PBEsol": -2.02}, {"member": "SiH2(NEt2)2", "note": "2p3/2 of Si in SiH2(NEt2)2, bonded to 2 H and 2 N, and to O of the surface; counted from free SiH2(NEt2)2's Si bonded to 2 H and 2 N; its sort is unchecked against measurements", "r²SCAN": -0.81, "HSE06": -0.82, "PBEsol": -0.85}, {"member": "SiH2(NHtBu)2", "note": "2p3/2 of Si in SiH2(NHtBu)2, bonded to 2 H and 2 N, and to O of the surface; counted from free SiH2(NHtBu)2's Si bonded to 2 H and 2 N; its sort is unchecked against measurements", "r²SCAN": -0.77, "HSE06": -0.78, "PBEsol": -0.8}], "agreement": {"margin": 0.1, "all methods": {"on_each_member's_sign": {"agree": 4, "disagree": 0}, "on_each_pair's_order": {"agree": 5, "disagree": 0, "too_close_to_tell": 1}}, "HSE06 against r²SCAN": {"on_each_member's_sign": {"agree": 4, "disagree": 0}, "on_each_pair's_order": {"agree": 5, "disagree": 0, "too_close_to_tell": 1}, "mean_difference": -0.0025, "mean_absolute_difference_as_percent_of_the_mean_size": 0.8, "mean_absolute_difference_in_changes_between_members_as_percent_of_their_mean_size": 1.4}, "PBEsol against r²SCAN": {"on_each_member's_sign": {"agree": 4, "disagree": 0}, "on_each_pair's_order": {"agree": 5, "disagree": 0, "too_close_to_tell": 1}, "mean_difference": -0.035, "mean_absolute_difference_as_percent_of_the_mean_size": 2.3, "mean_absolute_difference_in_changes_between_members_as_percent_of_their_mean_size": 1.5}}}, {"quantity": "shift from the substrate's own line, of a surface atom that the species has changed, in eV", "methods_and_checks": ["Plane-wave PAW DFT in VASP 6.6.1, as the difference of total energies with and without a core hole, corrected on a surface for the hole's periodic images. Each functional takes the same structure, which r²SCAN+rVV10 in our DFT code relaxed, mostly from a learned potential's proposal. Each element's binding energies are tied to one measured line, so the functionals' agreement on their size shows little, and it's their changes between members that test them. The runs have a frozen core, and on our test molecules r²SCAN's 2p shifts of Al, Si, P and S were on average 6 to 7% larger than all-electron PySCF's, by up to 0.6 eV, and some metals' were off by as large a share or more. A small shift whose initial- and final-state parts nearly cancel can be off by a larger one. A member with unlike atoms of an element gives the sort that its note names. Unless the quantity names an element, that atom can be of another element from one member to the next, as the one that binds comes first. Outside metals each face has its own zero, its vacuum level, so a change of binding energy between faces includes that of their potentials, and spectra wouldn't show it as it stands. Members can differ in their site and coverage, and their own records have the known errors."], "members": [{"member": "SiH2Cl2", "note": "2p3/2 of surface Mg bonded to 5 O, and to Cl of the species; its sort is unchecked against measurements", "r²SCAN": 0.73, "HSE06": 0.76, "PBEsol": 0.7}, {"member": "SiH2I2", "note": "2p3/2 of surface Mg bonded to 5 O, and to I of the species; its sort is unchecked against measurements", "r²SCAN": 0.71, "HSE06": 0.74, "PBEsol": 0.68}, {"member": "SiH2(NEt2)2", "note": "2p3/2 of surface Mg bonded to 5 O, and to N of the species; its sort is unchecked against measurements", "r²SCAN": 0.58, "HSE06": 0.62, "PBEsol": 0.55}, {"member": "SiH2(NHtBu)2", "note": "2p3/2 of surface Mg bonded to 5 O, and to N of the species; its sort is unchecked against measurements", "r²SCAN": 0.59, "HSE06": 0.63, "PBEsol": 0.57}], "agreement": {"margin": 0.1, "all methods": {"on_each_member's_sign": {"agree": 4, "disagree": 0}, "on_each_pair's_order": {"agree": 4, "disagree": 0, "too_close_to_tell": 2}}, "HSE06 against r²SCAN": {"on_each_member's_sign": {"agree": 4, "disagree": 0}, "on_each_pair's_order": {"agree": 4, "disagree": 0, "too_close_to_tell": 2}, "mean_difference": 0.035, "mean_absolute_difference_as_percent_of_the_mean_size": 5.4, "mean_absolute_difference_in_changes_between_members_as_percent_of_their_mean_size": null}, "PBEsol against r²SCAN": {"on_each_member's_sign": {"agree": 4, "disagree": 0}, "on_each_pair's_order": {"agree": 4, "disagree": 0, "too_close_to_tell": 2}, "mean_difference": -0.0275, "mean_absolute_difference_as_percent_of_the_mean_size": 4.2, "mean_absolute_difference_in_changes_between_members_as_percent_of_their_mean_size": null}}}, {"quantity": "N 1s binding energy from the clean face's vacuum level, in eV", "methods_and_checks": ["Plane-wave PAW DFT in VASP 6.6.1, as the difference of total energies with and without a core hole, corrected on a surface for the hole's periodic images. Each functional takes the same structure, which r²SCAN+rVV10 in our DFT code relaxed, mostly from a learned potential's proposal. Each element's binding energies are tied to one measured line, so the functionals' agreement on their size shows little, and it's their changes between members that test them. The runs have a frozen core, and on our test molecules r²SCAN's 2p shifts of Al, Si, P and S were on average 6 to 7% larger than all-electron PySCF's, by up to 0.6 eV, and some metals' were off by as large a share or more. A small shift whose initial- and final-state parts nearly cancel can be off by a larger one. A member with unlike atoms of an element gives the sort that its note names. Unless the quantity names an element, that atom can be of another element from one member to the next, as the one that binds comes first. Outside metals each face has its own zero, its vacuum level, so a change of binding energy between faces includes that of their potentials, and spectra wouldn't show it as it stands. Members can differ in their site and coverage, and their own records have the known errors."], "members": [{"member": "SiH2(NEt2)2", "note": "1s of N in SiH2(NEt2)2, bonded to 2 C and Si, and to Mg of the surface; its sort is unchecked against measurements", "r²SCAN": 402.68, "HSE06": 402.69, "PBEsol": 402.85}, {"member": "SiH2(NHtBu)2", "note": "1s of N in SiH2(NHtBu)2, bonded to H, C and Si, and to Mg of the surface; its sort is unchecked against measurements", "r²SCAN": 402.63, "HSE06": 402.64, "PBEsol": 402.75}], "agreement": {"margin": 0.1, "all methods": {"on_each_member's_sign": {"agree": 2, "disagree": 0}, "on_each_pair's_order": {"agree": 0, "disagree": 0, "too_close_to_tell": 1}}, "HSE06 against r²SCAN": {"on_each_member's_sign": {"agree": 2, "disagree": 0}, "on_each_pair's_order": {"agree": 0, "disagree": 0, "too_close_to_tell": 1}, "mean_difference": 0.01, "mean_absolute_difference_as_percent_of_the_mean_size": 0.0, "mean_absolute_difference_in_changes_between_members_as_percent_of_their_mean_size": null}, "PBEsol against r²SCAN": {"on_each_member's_sign": {"agree": 2, "disagree": 0}, "on_each_pair's_order": {"agree": 0, "disagree": 0, "too_close_to_tell": 1}, "mean_difference": 0.145, "mean_absolute_difference_as_percent_of_the_mean_size": 0.0, "mean_absolute_difference_in_changes_between_members_as_percent_of_their_mean_size": null}}}, {"quantity": "C 1s binding energy from the clean face's vacuum level, in eV", "methods_and_checks": ["Plane-wave PAW DFT in VASP 6.6.1, as the difference of total energies with and without a core hole, corrected on a surface for the hole's periodic images. Each functional takes the same structure, which r²SCAN+rVV10 in our DFT code relaxed, mostly from a learned potential's proposal. Each element's binding energies are tied to one measured line, so the functionals' agreement on their size shows little, and it's their changes between members that test them. The runs have a frozen core, and on our test molecules r²SCAN's 2p shifts of Al, Si, P and S were on average 6 to 7% larger than all-electron PySCF's, by up to 0.6 eV, and some metals' were off by as large a share or more. A small shift whose initial- and final-state parts nearly cancel can be off by a larger one. A member with unlike atoms of an element gives the sort that its note names. Unless the quantity names an element, that atom can be of another element from one member to the next, as the one that binds comes first. Outside metals each face has its own zero, its vacuum level, so a change of binding energy between faces includes that of their potentials, and spectra wouldn't show it as it stands. Members can differ in their site and coverage, and their own records have the known errors."], "members": [{"member": "SiH2(NEt2)2", "note": "1s of C in SiH2(NEt2)2, bonded to 2 H, N and C; its sort is unchecked against measurements", "r²SCAN": 289.94, "HSE06": 289.95, "PBEsol": 289.95}, {"member": "SiH2(NHtBu)2", "note": "1s of C in SiH2(NHtBu)2, bonded to N and 3 C; its sort is unchecked against measurements", "r²SCAN": 290.56, "HSE06": 290.61, "PBEsol": 290.66}], "agreement": {"margin": 0.1, "all methods": {"on_each_member's_sign": {"agree": 2, "disagree": 0}, "on_each_pair's_order": {"agree": 1, "disagree": 0}}, "HSE06 against r²SCAN": {"on_each_member's_sign": {"agree": 2, "disagree": 0}, "on_each_pair's_order": {"agree": 1, "disagree": 0}, "mean_difference": 0.03, "mean_absolute_difference_as_percent_of_the_mean_size": 0.0, "mean_absolute_difference_in_changes_between_members_as_percent_of_their_mean_size": 6.5}, "PBEsol against r²SCAN": {"on_each_member's_sign": {"agree": 2, "disagree": 0}, "on_each_pair's_order": {"agree": 1, "disagree": 0}, "mean_difference": 0.055, "mean_absolute_difference_as_percent_of_the_mean_size": 0.0, "mean_absolute_difference_in_changes_between_members_as_percent_of_their_mean_size": 14.5}}}]}